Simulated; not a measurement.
{"material": "amorphous SiO₂/largely crystalline HfO₂ with an oxide layer of 75% Sn and 25% Tm", "family": "dipole layers between amorphous silica and largely crystalline hafnia", "design": {"dopant": "Sn", "codopant": "Tm", "share": 25}, "added_cations_1e14_per_cm2": {"Sn": 5.44, "Tm": 1.81}, "method": "Learned potentials made this structure. NEP89 quenched the two films, and PET-MAD relaxed them, and then, with every mass set to 25 u, melted the middle of the stack at 5000 K, held it at 3200 K for 4.5 ps, cooled it to 1400 K in 9 ps and then to 100 K, and relaxed it. r²SCAN in our DFT code at 500 eV (PAW, Γ point, dipole correction) then relaxed it for up to 12 steps, towards 0.12 eV/Å. Atoms tagged 0 stayed where the potentials put them, and those tagged 2 moved as one body. The undoped stacks' and crystalline oxides' values were calculated beforehand in our DFT code, with the same PAW files. A threshold shift is the vacuum step of a blank, which is the same stack with a layer of HfO₂, less this stack's. The learned potential is poor for open 4f shells, so it melted Lu in place of Tm, and only the DFT relaxation tells the two apart. There Tm is trivalent, with its 4f electrons held in the core, so their levels are left out of the gap.", "check_against_measurements": "This method missed its check: for six elements, differences between mean shifts were 0.32 V off, where 0.25 was allowed and predicting no change gives 0.44. That supports a large change's direction, and not its size. The other quantities are unchecked. No measured shift was compared for Sn. No measured shift was compared for Tm.", "limits": "There is no silicon channel, gate metal or fixed charge, and the layer was put at the interface by hand. The potentials have no explicit long-range electrostatics. PET-MAD's energies favour large dipoles more than r²SCAN's do, so it probably exaggerates differences between layers. The slab's free faces can set its gap. The melt's height is fixed by an assumed volume for each oxide, which the added thickness mostly repeats.", "note": "This is one small glass. Its step scatters from glass to glass by 0.6 to 1.2 V, depending on the layer, so only the mean of many is a prediction. A state's shares are as our DFT code divides it among the atoms, and another division would give other shares.", "caution": "Some of these results are doubtful; see the notes after them.", "zero_of_the_shifts": "The blank only adds HfO₂ to HfO₂, which should shift nothing, yet its vacuum step lies 0.26 ± 0.05 V from that of the stack with no layer, for an unknown cause. So the zero of these shifts is unsure by about that much, and those from the blank were mostly more negative than the measured ones. This layer's mean shift is negative from the blank and positive from the stack with no layer, so the calculation doesn't show which way it moves a threshold.", "threshold_shift_of_all_cells_V": {"mean": -0.07, "standard_error": 0.075, "cells": 117, "mean_from_the_stack_with_no_layer": 0.19}, "r2SCAN": {"vacuum_step_hafnia_less_silica_eV": -2.689, "slab_gap_eV": 2.711, "highest_filled_state_shares": {"O": 0.96, "Si": 0.04, "Hf": 0.0, "Sn": 0.0, "Tm": 0.0}, "lowest_empty_state_shares": {"O": 0.57, "Si": 0.02, "Hf": 0.06, "Sn": 0.35, "Tm": 0.01}, "threshold_shift_V": 0.831, "largest_force_left_eV_per_angstrom": 0.113, "dopants": {"Sn": {"effective_coordination_number": 4.88, "oxygen_bond_angstrom": 2.027, "share_of_its_oxygens_on_Si": 0.29, "share_of_its_oxygens_on_Hf": 0.43}, "Tm": {"effective_coordination_number": 5.85, "oxygen_bond_angstrom": 2.247, "share_of_its_oxygens_on_Si": 0.15, "share_of_its_oxygens_on_Hf": 0.54}}, "Si_O_Si_bridges": 44, "oxygens_on_one_Si": 8, "O_O_bonds": 0}, "structure_from_the_learned_potentials": {"cell_angstrom": [10.5, 10.5, 29.0], "elements": "O O Si O Si O O O O O Si Si O O O O O O O Si O O Si O O O O O Si O O O O Si O Si O Si O O Si O O O Si O O O Si O Si Si Si Si Si O O O O O O O O O Si Si Si Si O Si O Si Hf O O O Hf Hf O O O O O O Hf Hf O O O O O O O O O O O O O O O Hf Hf O O Hf Hf O O Hf Hf O O O Hf O O Hf Hf Hf O Hf O O O O O Hf O O Hf Hf O Hf O O O O Hf Hf O O Hf Hf O Sn O Sn O Sn Tm O Sn O O O O Tm Sn O O O O Sn O O O", "tags": "00010011011110000011101100110101000001010110010010111111110011111000000011221221212122212111122122222211211112222122112211212112221121111212111211111111111111111111111", "positions_angstrom": [[3.497, 2.172, 6.114], [4.709, 10.22, 8.441], [0.591, 2.062, 8.476], [7.513, 2.623, 9.113], [2.102, 1.363, 6.124], [1.678, 7.81, 5.016], [0.817, 1.922, 10.065], [2.886, 3.477, 14.516], [9.574, 1.588, 8.132], [8.704, 0.579, 10.346], [6.885, 4.006, 9.625], [9.356, 5.199, 11.286], [5.595, 3.711, 10.626], [1.025, 2.388, 5.459], [9.637, 4.157, 6.207], [4.038, 8.484, 5.668], [7.383, 0.137, 8.083], [5.687, 0.768, 6.274], [4.407, 6.082, 13.625], [4.988, 7.129, 12.553], [10.039, 6.276, 10.28], [10.448, 8.305, 8.749], [4.671, 1.016, 9.401], [7.945, 4.786, 10.571], [1.365, 6.654, 7.397], [8.922, 6.267, 7.828], [7.962, 7.732, 9.654], [2.444, 8.065, 9.621], [2.509, 8.99, 5.774], [7.268, 9.272, 11.599], [2.26, 10.498, 5.249], [5.237, 8.536, 13.438], [4.19, 7.248, 8.045], [8.236, 1.189, 8.951], [9.948, 6.637, 5.481], [6.011, 10.142, 7.415], [7.526, 5.428, 5.787], [4.039, 7.678, 9.684], [5.747, 3.474, 6.189], [5.488, 8.405, 9.874], [4.978, 2.168, 6.728], [8.871, 2.321, 14.857], [9.27, 5.762, 12.795], [4.911, 2.234, 8.372], [9.001, 5.64, 6.336], [6.414, 6.852, 11.787], [5.216, 6.1, 6.149], [1.629, 1.094, 7.673], [0.664, 2.601, 11.52], [0.963, 3.523, 7.836], [6.818, 8.029, 10.727], [9.352, 7.148, 9.111], [9.401, 1.222, 13.809], [3.011, 2.378, 13.361], [8.576, 10.193, 11.687], [3.947, 7.11, 11.253], [2.99, 10.003, 18.25], [10.459, 1.738, 12.69], [6.573, 4.87, 8.242], [2.074, 9.091, 7.327], [6.527, 7.726, 18.07], [5.833, 1.093, 10.588], [2.109, 2.927, 12.14], [10.148, 0.005, 14.587], [4.936, 2.346, 11.238], [6.244, 4.941, 6.635], [4.938, 7.596, 6.677], [1.471, 7.997, 8.322], [6.199, 8.6, 6.949], [1.042, 6.544, 5.798], [1.518, 5.007, 5.514], [0.704, 3.779, 6.234], [9.822, 9.116, 19.778], [6.357, 10.341, 18.356], [6.249, 6.487, 22.169], [9.749, 3.964, 21.979], [6.284, 3.938, 19.829], [7.998, 5.371, 22.461], [7.994, 9.25, 23.914], [8.047, 10.372, 20.343], [6.249, 3.962, 21.977], [7.972, 5.198, 20.278], [2.748, 6.486, 22.17], [5.966, 2.341, 18.633], [4.498, 5.372, 22.46], [0.997, 0.124, 22.446], [8.002, 6.812, 23.981], [7.97, 2.613, 20.29], [9.748, 1.243, 22.16], [4.789, 10.477, 16.094], [0.813, 2.814, 16.718], [3.146, 1.752, 16.85], [4.438, 4.703, 20.23], [4.496, 9.251, 23.918], [4.498, 6.811, 23.984], [0.956, 7.81, 19.914], [6.245, 9.215, 21.965], [4.496, 3.998, 23.93], [9.748, 6.489, 22.159], [4.496, 1.556, 23.975], [9.748, 9.218, 21.963], [6.249, 7.961, 23.551], [4.767, 6.597, 17.886], [4.581, 10.282, 20.25], [2.748, 9.212, 21.964], [8.072, 6.506, 18.596], [9.634, 3.791, 19.846], [8.801, 2.796, 17.99], [2.582, 8.72, 14.797], [0.997, 5.372, 22.459], [9.748, 7.959, 23.546], [0.999, 3.998, 23.931], [0.998, 1.555, 23.977], [3.59, 1.701, 10.41], [2.748, 7.961, 23.552], [2.747, 1.238, 22.159], [7.673, 9.418, 15.876], [4.54, 0.838, 18.28], [9.748, 2.705, 23.559], [6.248, 2.704, 23.557], [9.074, 5.212, 15.639], [2.613, 3.774, 16.408], [7.997, 3.997, 23.933], [2.239, 4.654, 18.276], [2.746, 3.962, 21.976], [10.084, 7.973, 14.925], [3.991, 5.287, 16.463], [4.496, 0.122, 22.445], [0.993, 6.81, 23.981], [6.248, 1.239, 22.163], [7.794, 1.216, 18.827], [2.541, 3.704, 19.969], [7.998, 1.556, 23.979], [2.857, 8.777, 19.797], [0.988, 10.327, 20.199], [8.131, 7.851, 20.061], [0.916, 5.176, 20.335], [0.996, 9.25, 23.917], [1.011, 6.32, 18.524], [7.998, 0.125, 22.446], [9.744, 7.835, 17.922], [1.032, 10.171, 16.686], [6.286, 8.94, 19.826], [2.748, 2.704, 23.555], [3.264, 2.02, 19.343], [3.084, 6.709, 14.97], [4.725, 7.619, 16.131], [9.529, 3.455, 16.3], [6.38, 5.246, 18.282], [5.879, 9.003, 15.269], [1.301, 1.075, 18.352], [1.44, 5.679, 15.907], [2.788, 10.494, 15.692], [2.572, 0.892, 13.904], [0.719, 2.627, 19.761], [9.732, 5.211, 18.328], [9.928, 9.374, 11.944], [0.802, 8.926, 13.407], [9.65, 9.376, 16.306], [10.316, 3.921, 11.28], [2.788, 7.264, 18.239], [1.512, 6.789, 13.485], [4.557, 2.389, 12.792], [10.391, 6.07, 14.424], [9.436, 0.002, 18.165], [4.649, 7.71, 19.806], [8.158, 0.663, 12.95]]}, "structure_after_r2SCAN": {"cell_angstrom": [10.5, 10.5, 29.0], "elements": "O O Si O Si O O O O O Si Si O O O O O O O Si O O Si O O O O O Si O O O O Si O Si O Si O O Si O O O Si O O O Si O Si Si Si Si Si O O O O O O O O O Si Si Si Si O Si O Si Hf O O O Hf Hf O O O O O O Hf Hf O O O O O O O O O O O O O O O Hf Hf O O Hf Hf O O Hf Hf O O O Hf O O Hf Hf Hf O Hf O O O O O Hf O O Hf Hf O Hf O O O O Hf Hf O O Hf Hf O Sn O Sn O Sn Tm O Sn O O O O Tm Sn O O O O Sn O O O", "tags": "00010011011110000011101100110101000001010110010010111111110011111000000011221221212122212111122122222211211112222122112211212112221121111212111211111111111111111111111", "positions_angstrom": [[3.497, 2.172, 6.114], [4.709, 10.22, 8.441], [0.591, 2.062, 8.476], [7.511, 2.617, 9.123], [2.102, 1.363, 6.124], [1.678, 7.81, 5.016], [0.804, 1.895, 10.059], [2.82, 3.43, 14.435], [9.574, 1.588, 8.132], [8.687, 0.552, 10.333], [6.868, 3.997, 9.615], [9.333, 5.188, 11.246], [5.591, 3.698, 10.634], [1.025, 2.388, 5.459], [9.637, 4.157, 6.207], [4.038, 8.484, 5.668], [7.383, 0.137, 8.083], [5.687, 0.768, 6.274], [4.348, 5.977, 13.558], [4.936, 7.01, 12.475], [10.032, 6.271, 10.265], [10.448, 8.305, 8.749], [4.678, 1.012, 9.394], [7.928, 4.785, 10.546], [1.365, 6.654, 7.397], [8.922, 6.267, 7.828], [7.953, 7.738, 9.672], [2.442, 8.066, 9.623], [2.509, 8.99, 5.774], [7.184, 9.259, 11.619], [2.26, 10.498, 5.249], [5.093, 8.452, 13.33], [4.19, 7.248, 8.045], [8.236, 1.189, 8.951], [9.948, 6.637, 5.481], [6.011, 10.142, 7.415], [7.526, 5.428, 5.787], [4.02, 7.626, 9.663], [5.747, 3.474, 6.189], [5.438, 8.392, 9.913], [4.978, 2.168, 6.728], [8.815, 2.336, 14.787], [9.194, 5.75, 12.751], [4.911, 2.234, 8.372], [9.001, 5.64, 6.336], [6.402, 6.8, 11.77], [5.216, 6.1, 6.149], [1.629, 1.094, 7.673], [0.646, 2.597, 11.492], [0.963, 3.523, 7.836], [6.784, 8.006, 10.731], [9.342, 7.157, 9.104], [9.351, 1.235, 13.748], [2.988, 2.317, 13.294], [8.49, 10.178, 11.662], [3.935, 6.908, 11.157], [2.878, 9.926, 18.09], [10.444, 1.731, 12.662], [6.573, 4.87, 8.242], [2.074, 9.091, 7.327], [6.419, 7.646, 17.929], [5.839, 1.081, 10.584], [2.1, 2.902, 12.089], [10.077, -0.013, 14.498], [4.937, 2.324, 11.229], [6.244, 4.941, 6.635], [4.938, 7.596, 6.677], [1.471, 7.997, 8.322], [6.199, 8.6, 6.949], [1.042, 6.544, 5.798], [1.518, 5.007, 5.514], [0.704, 3.779, 6.234], [9.7, 9.027, 19.62], [6.236, 10.26, 18.212], [6.111, 6.383, 22.011], [9.611, 3.86, 21.821], [6.163, 3.86, 19.672], [7.861, 5.267, 22.303], [7.857, 9.146, 23.757], [7.912, 10.28, 20.194], [6.111, 3.858, 21.819], [7.855, 5.116, 20.112], [2.611, 6.382, 22.012], [5.835, 2.264, 18.504], [4.36, 5.268, 22.303], [0.859, 0.02, 22.289], [7.864, 6.708, 23.823], [7.841, 2.522, 20.164], [9.61, 1.139, 22.003], [4.689, 10.412, 15.98], [0.677, 2.791, 16.622], [3.016, 1.682, 16.727], [4.318, 4.631, 20.082], [4.358, 9.147, 23.761], [4.361, 6.707, 23.826], [0.827, 7.729, 19.73], [6.108, 9.11, 21.807], [4.359, 3.894, 23.772], [9.611, 6.385, 22.001], [4.359, 1.452, 23.818], [9.611, 9.113, 21.805], [6.112, 7.857, 23.394], [4.656, 6.511, 17.75], [4.45, 10.198, 20.1], [2.611, 9.108, 21.807], [7.956, 6.43, 18.419], [9.504, 3.706, 19.703], [8.651, 2.728, 17.864], [2.499, 8.635, 14.745], [0.86, 5.268, 22.302], [9.611, 7.855, 23.388], [0.861, 3.894, 23.774], [0.86, 1.451, 23.82], [3.594, 1.687, 10.402], [2.611, 7.856, 23.394], [2.61, 1.134, 22.002], [7.576, 9.355, 15.687], [4.425, 0.767, 18.144], [9.611, 2.601, 23.401], [6.11, 2.6, 23.399], [8.916, 5.234, 15.556], [2.488, 3.691, 16.302], [7.859, 3.893, 23.775], [2.163, 4.6, 18.154], [2.609, 3.858, 21.818], [10.016, 7.957, 14.808], [3.852, 5.235, 16.324], [4.359, 0.018, 22.287], [0.856, 6.706, 23.823], [6.11, 1.135, 22.005], [7.662, 1.137, 18.691], [2.409, 3.625, 19.824], [7.86, 1.451, 23.822], [2.731, 8.692, 19.63], [0.855, 10.24, 20.049], [8.02, 7.759, 19.9], [0.78, 5.096, 20.178], [0.859, 9.146, 23.76], [0.905, 6.241, 18.327], [7.86, 0.021, 22.288], [9.611, 7.76, 17.761], [0.916, 10.091, 16.581], [6.171, 8.852, 19.667], [2.61, 2.6, 23.397], [3.119, 1.943, 19.194], [3.001, 6.624, 14.862], [4.654, 7.544, 16.014], [9.402, 3.495, 16.233], [6.265, 5.158, 18.124], [5.768, 8.945, 15.136], [1.176, 1.011, 18.216], [1.285, 5.637, 15.866], [2.686, 10.411, 15.605], [2.533, 0.828, 13.819], [0.589, 2.555, 19.624], [9.626, 5.101, 18.152], [9.818, 9.323, 11.911], [0.768, 8.91, 13.285], [9.537, 9.333, 16.163], [10.304, 3.921, 11.274], [2.674, 7.201, 18.086], [1.444, 6.714, 13.423], [4.551, 2.333, 12.785], [10.292, 6.055, 14.366], [9.308, -0.067, 18.024], [4.527, 7.634, 19.655], [8.105, 0.692, 12.892]]}, "notes_on_the_results": {"known_limit": "Where our DFT code holds a lanthanide's 4f shell in the core, it uses pslibrary's PAW files with an added f projector. That projector was set by agreement with VASP, so a repeat in VASP isn't wholly independent. "}, "run_times": ["melt and quench of 2 cells with the learned potential PET-MAD, 64 runs (167 atoms): 2,134 to 5,450 s each on 4 vCPUs (AMD EPYC, Intel Xeon).", "r²SCAN relaxation in our DFT code, 127 runs (167 atoms): 148 to 1,973 s each on 16 vCPUs (AMD EPYC, Intel Xeon).", "HSE06 single point in our DFT code, 4 runs (167 atoms): 492 to 807 s each on 16 vCPUs (AMD EPYC)."]}